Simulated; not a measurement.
{"formula": "SrZn2Ge2", "space_group": "I4/mmm", "property": "vacancy", "of": {"defect": "Ge vacancy", "charge": 0}, "method": {"name": "r²SCAN supercell, relaxed in a fixed cell", "program": "dft", "known_error": "In 25 pure metals the vacancy's energy was 0.3 eV from the measured one on average and up to 1.1 eV off; no alloy or metallic compound was checked, and of magnetic compounds only two oxides, whose O vacancies were 0.3 and 0.9 eV too high."}, "notes": ["It is in a supercell of 50 atoms that repeats every 9.8 Å.", "Its cell was run without spin, so no moment was looked for.", "In the compound the chemical potential of Ge is at most its element's, and wherever it is lower, the vacancy costs less by as much."], "values": {"formation_energy_with_its_atom_put_in_its_element_eV": 1.09, "the_same_with_no_atom_moved_eV": 1.38, "element_as": "Ge (space group Fd-3m)", "change_of_net_moment_muB": null}, "structure": {"cell": {"a": 4.394, "c": 10.498}, "sites": [["Sr", "2a", 0, 0, 0], ["Zn", "4d", 0, 0.5, 0.25], ["Ge", "4e", 0, 0, 0.3794]], "relaxed_in": "r²SCAN", "starting_structure": "a calculated one from the Materials Project"}, "ground_state": {"method": "r²SCAN", "program": "dft", "energy_above_hull_meV_per_atom": 0, "magnetic_order": "none"}, "notes_on_the_results": {"notes": ["Relaxing moves the nearest atoms: 1 Ge by 0.15 Å inwards; 4 Zn by 0.25 Å inwards on average. The only distance that shortens by 0.4 Å or more, to under 3.6 Å, is Zn–Zn, from 3.11 to 2.68 Å.", "The vacancy is set against the supercell relaxed without it, which lies 0.09 eV under the undistorted crystal. A learned potential (PET-OMat) finds the crystal itself ready to distort, as DFT does, so DFT started from the undistorted crystal. Other minima weren't looked for, and one may be lower."]}, "run_times": {"this_property": ["The learned potential PET-OMat, relaxations of a supercell with a vacancy (49 atoms, 1 defect position): 36 s on 16 vCPUs (AMD EPYC).", "r²SCAN relaxation in a fixed cell, 2 runs (18 k-points): 73 s (49 atoms, 7 steps) and 79 s (50 atoms, 8 steps) on 16 vCPUs (AMD EPYC).", "r²SCAN single point, 4 runs: from 18 s (5 atoms, 1,500 k-points) to 3.9 min (49 atoms, 150 k-points) on 16 vCPUs (AMD EPYC), summing to 7.7 min.", "r²SCAN single point (5 atoms, 180 k-points): 11 s on 4 vCPUs (AMD EPYC).", "Together these used 2.9 vCPU-hours.", "Its runs, timed or not, include those on the perfect crystal, but not any shared ones behind its element's energy."]}}